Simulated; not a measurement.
{"formula": "MgIn2HfO6", "space_group": "R3", "property": "second-order optical susceptibility", "method": {"name": "r²SCAN perturbation theory to third order, for the electrons at low frequency with the ions held", "program": "The DFT code, with our own scripts for the figures over directions", "known_error": "In our tests on 17 crystals with gaps over 1.5 eV in r²SCAN, a main entry was typically 15% from the one measured with infrared light and at worst 3 times it, in NaNO₂, and small entries were far rougher."}, "notes": ["The response has local fields but no excitons, and keeps r²SCAN's own gap, which is about 3.3 eV on its k-mesh, though a mesh can miss the band edges.", "d is half of χ⁽²⁾, in Voigt's notation with x along a and z along c. Symmetry, and Kleinman's at low frequency, gives the entries that aren't listed, and all change sign in the inverted crystal.", "A powder's d is Kurtz and Perry's root mean square over orientations, which ignores phase matching. The largest d is a size, without its sign.", "Miller's ratio is the powder's d over the cube of the mean linear susceptibility.", "The values leave out spin–orbit coupling.", "The remaining notes are on the crystal's structure and ground state.", "The gap in r²SCAN is typically 20 to 30% too narrow, by our tests."], "structure": {"cell": {"a": 5.39, "c": 14.407}, "sites": [["Mg", "3a", 0, 0, 0], ["In", "3a", 0, 0, 0.2149], ["In", "3a", 0, 0, 0.7115], ["Hf", "3a", 0, 0, 0.5001], ["O", "9b", 0.0167, 0.7124, 0.6015], ["O", "9b", 0.0225, 0.3748, 0.7693]], "relaxed_in": "r²SCAN", "starting_structure": "a calculated one from the Alexandria database"}, "values": {"powder_d_pm_per_V": 1.8, "largest_d_with_pump_and_harmonic_polarised_alike_pm_per_V": 2.5, "light_polarised_for_that_d": "at θ = 86° from z and φ = −14° from x", "d_pm_per_V": {"d11": 1.83, "d22": 1.66, "d33": -1.41, "d31": 0.2}, "refractive_indices_for_light_polarised": {"across c": 2.034, "along c": 1.975}, "miller_ratio_pm_per_V": 0.063}, "ground_state": {"method": "r²SCAN", "program": "dft", "energy_above_hull_meV_per_atom": 59, "magnetic_order": "none"}, "run_times": {"this_property": ["r²SCAN DFPT Raman tensors and χ⁽²⁾ with their ground state (10 atoms, 3×3×3 k-mesh, 5×5×5 k-mesh for the density and further k-points of its own for the field's response): 63 s on 16 vCPUs (Intel Xeon)."]}}